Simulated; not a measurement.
{"series": "Loss of an alkene from OiPr in M(OiPr)2, in the gas", "what_changes": "the central atom, M", "about": "These values are gathered from the members' own records, and the series may have further members that aren't given here. A pair of members is compared in the methods that have both. The methods disagree on it if two put it in opposite orders, each by more than any stated margin, and it's otherwise too close to tell if one is within that margin. Signs are counted likewise. A percentage is null where the mean size is within the margin. Agreement between methods doesn't show that they're right.", "quantities": [{"quantity": "the reaction's enthalpy at 298 K, in kJ/mol", "methods_and_checks": ["Single points, in Gaussian bases, on PBE0-D3(BJ) structures, with shared vibrational and spin–orbit terms. CCSD(T) is in a triple-zeta basis, with MP2's correction to quadruple zeta. A member may never have been made. The check that follows covers only the members that are marked as within it. On 16 measured enthalpies of reductive elimination (of H2, CH4, SiH4 or a halogen, mostly from groups 13 and 14), ωB97M-V is off by a mean of 11 kJ/mol (3.7%), and passes the marks that were set beforehand."], "members": [{"member": "Be(OiPr)2", "ωB97M-V": 56.1, "PBE0-D3(BJ)": 65.8, "r²SCAN-D4": 61.0, "ωB97M(2)": 57.4, "CCSD(T)": 52.6}, {"member": "Mg(OiPr)2", "ωB97M-V": 56.8, "PBE0-D3(BJ)": 67.3, "r²SCAN-D4": 62.6, "ωB97M(2)": 58.9, "CCSD(T)": 55.8}, {"member": "Ca(OiPr)2", "ωB97M-V": 59.6, "PBE0-D3(BJ)": 71.0, "r²SCAN-D4": 66.4, "ωB97M(2)": 62.7, "CCSD(T)": 60.3}, {"member": "Sr(OiPr)2", "ωB97M-V": 60.0, "PBE0-D3(BJ)": 71.6, "r²SCAN-D4": 66.7, "ωB97M(2)": 62.9, "CCSD(T)": 60.3}, {"member": "Ba(OiPr)2", "ωB97M-V": 61.1, "PBE0-D3(BJ)": 73.2, "r²SCAN-D4": 68.2, "ωB97M(2)": 64.1, "CCSD(T)": 60.0}, {"member": "Zn(OiPr)2", "ωB97M-V": 57.0, "PBE0-D3(BJ)": 66.4, "r²SCAN-D4": 63.8, "ωB97M(2)": 60.0, "CCSD(T)": 59.0}, {"member": "Cd(OiPr)2", "ωB97M-V": 60.0, "PBE0-D3(BJ)": 70.0, "r²SCAN-D4": 67.8, "ωB97M(2)": 62.6, "CCSD(T)": 59.7}, {"member": "Ge(OiPr)2", "ωB97M-V": 59.7, "PBE0-D3(BJ)": 68.0, "r²SCAN-D4": 64.6, "ωB97M(2)": 63.0, "CCSD(T)": 58.8}, {"member": "Sn(OiPr)2", "ωB97M-V": 58.6, "PBE0-D3(BJ)": 67.2, "r²SCAN-D4": 63.4, "ωB97M(2)": 62.1, "CCSD(T)": 58.2}, {"member": "Pb(OiPr)2", "ωB97M-V": 57.4, "PBE0-D3(BJ)": 66.9, "r²SCAN-D4": 63.5, "ωB97M(2)": 62.3, "CCSD(T)": 57.9}, {"member": "S(OiPr)2", "ωB97M-V": 76.6, "PBE0-D3(BJ)": 83.7, "r²SCAN-D4": 81.0, "ωB97M(2)": 80.6, "CCSD(T)": 75.6}, {"member": "Se(OiPr)2", "ωB97M-V": 73.1, "PBE0-D3(BJ)": 80.6, "r²SCAN-D4": 77.7, "ωB97M(2)": 77.6, "CCSD(T)": 73.2}, {"member": "Te(OiPr)2", "ωB97M-V": 69.5, "PBE0-D3(BJ)": 77.6, "r²SCAN-D4": 73.4, "ωB97M(2)": 73.7, "CCSD(T)": 69.7}], "agreement": {"margin": 4.0, "all methods": {"on_each_member's_sign": {"agree": 13, "disagree": 0}, "on_each_pair's_order": {"agree": 33, "disagree": 0, "too_close_to_tell": 45}}, "PBE0-D3(BJ) against ωB97M-V": {"on_each_member's_sign": {"agree": 13, "disagree": 0}, "on_each_pair's_order": {"agree": 34, "disagree": 0, "too_close_to_tell": 44}, "mean_difference": 9.52, "mean_absolute_difference_as_percent_of_the_mean_size": 15.4, "mean_absolute_difference_in_changes_between_members_as_percent_of_their_mean_size": 27.3}, "r²SCAN-D4 against ωB97M-V": {"on_each_member's_sign": {"agree": 13, "disagree": 0}, "on_each_pair's_order": {"agree": 34, "disagree": 0, "too_close_to_tell": 44}, "mean_difference": 5.74, "mean_absolute_difference_as_percent_of_the_mean_size": 9.3, "mean_absolute_difference_in_changes_between_members_as_percent_of_their_mean_size": 21.0}, "ωB97M(2) against ωB97M-V": {"on_each_member's_sign": {"agree": 13, "disagree": 0}, "on_each_pair's_order": {"agree": 34, "disagree": 0, "too_close_to_tell": 44}, "mean_difference": 3.26, "mean_absolute_difference_as_percent_of_the_mean_size": 5.3, "mean_absolute_difference_in_changes_between_members_as_percent_of_their_mean_size": 16.6}, "CCSD(T) against ωB97M-V": {"on_each_member's_sign": {"agree": 13, "disagree": 0}, "on_each_pair's_order": {"agree": 33, "disagree": 0, "too_close_to_tell": 45}, "mean_difference": -0.338, "mean_absolute_difference_as_percent_of_the_mean_size": 1.5, "mean_absolute_difference_in_changes_between_members_as_percent_of_their_mean_size": 20.3}}}, {"quantity": "the saddle point's enthalpy over the separate reactants at 298 K, in kJ/mol", "methods_and_checks": ["Single points, in Gaussian bases, on PBE0-D3(BJ) structures, with shared vibrational and spin–orbit terms. CCSD(T) is in a triple-zeta basis, with MP2's correction to quadruple zeta. A member may never have been made. The check that follows covers only the members that are marked as within it. A check on 9 measured activation energies (of β-hydride elimination from alkyls of B, Al and Ga, and of the decay of SiH4, Si2H6 and GeH4) missed its marks, as only 5 gave a saddle in PBE0. With ωB97M-V added for such saddles, 9 of the same cases give one, and ωB97M-V is off by a mean of 10 kJ/mol (6.3%), and most on Si2H6, whose saddle lies under its products. Its changes between like molecules are 83% off, and too few are clear for a verdict."], "members": [{"member": "Be(OiPr)2", "ωB97M-V": 262.9, "PBE0-D3(BJ)": 259.3, "r²SCAN-D4": 244.1, "ωB97M(2)": 264.2, "CCSD(T)": 269.1}, {"member": "Mg(OiPr)2", "ωB97M-V": 259.0, "PBE0-D3(BJ)": 252.8, "r²SCAN-D4": 248.9, "ωB97M(2)": 261.7, "CCSD(T)": 263.6}, {"member": "Ca(OiPr)2", "ωB97M-V": 265.6, "PBE0-D3(BJ)": 261.9, "r²SCAN-D4": 258.0, "ωB97M(2)": 269.6, "CCSD(T)": 269.3}, {"member": "Sr(OiPr)2", "ωB97M-V": 255.1, "PBE0-D3(BJ)": 252.0, "r²SCAN-D4": 248.8, "ωB97M(2)": 258.1, "CCSD(T)": 256.8}, {"member": "Ba(OiPr)2", "ωB97M-V": 250.7, "PBE0-D3(BJ)": 249.5, "r²SCAN-D4": 247.5, "ωB97M(2)": 254.9, "CCSD(T)": 253.9}, {"member": "Zn(OiPr)2", "ωB97M-V": 252.3, "PBE0-D3(BJ)": 245.7, "r²SCAN-D4": 232.2, "ωB97M(2)": 252.5, "CCSD(T)": 256.4}, {"member": "Cd(OiPr)2", "ωB97M-V": 249.7, "PBE0-D3(BJ)": 236.7, "r²SCAN-D4": 226.3, "ωB97M(2)": 250.3, "CCSD(T)": 249.8}, {"member": "Ge(OiPr)2", "ωB97M-V": 253.9, "PBE0-D3(BJ)": 246.1, "r²SCAN-D4": 230.6, "ωB97M(2)": 253.6, "CCSD(T)": 257.5}, {"member": "Sn(OiPr)2", "ωB97M-V": 255.3, "PBE0-D3(BJ)": 247.9, "r²SCAN-D4": 233.1, "ωB97M(2)": 254.4, "CCSD(T)": 257.7}, {"member": "Pb(OiPr)2", "ωB97M-V": 251.7, "PBE0-D3(BJ)": 242.7, "r²SCAN-D4": 234.3, "ωB97M(2)": 254.5, "CCSD(T)": 253.3}, {"member": "S(OiPr)2", "ωB97M-V": 236.2, "PBE0-D3(BJ)": 210.2, "r²SCAN-D4": 181.4, "ωB97M(2)": 236.0, "CCSD(T)": 228.9}, {"member": "Se(OiPr)2", "ωB97M-V": 237.1, "PBE0-D3(BJ)": 220.6, "r²SCAN-D4": 197.4, "ωB97M(2)": 237.1, "CCSD(T)": 236.0}, {"member": "Te(OiPr)2", "ωB97M-V": 237.5, "PBE0-D3(BJ)": 223.2, "r²SCAN-D4": 201.9, "ωB97M(2)": 236.4, "CCSD(T)": 236.7}], "agreement": {"margin": 4.0, "all methods": {"on_each_member's_sign": {"agree": 13, "disagree": 0}, "on_each_pair's_order": {"agree": 49, "disagree": 3, "too_close_to_tell": 26}}, "PBE0-D3(BJ) against ωB97M-V": {"on_each_member's_sign": {"agree": 13, "disagree": 0}, "on_each_pair's_order": {"agree": 52, "disagree": 0, "too_close_to_tell": 26}, "mean_difference": -9.11, "mean_absolute_difference_as_percent_of_the_mean_size": 3.6, "mean_absolute_difference_in_changes_between_members_as_percent_of_their_mean_size": 70.0}, "r²SCAN-D4 against ωB97M-V": {"on_each_member's_sign": {"agree": 13, "disagree": 0}, "on_each_pair's_order": {"agree": 50, "disagree": 2, "too_close_to_tell": 26}, "mean_difference": -21.7, "mean_absolute_difference_as_percent_of_the_mean_size": 8.6, "mean_absolute_difference_in_changes_between_members_as_percent_of_their_mean_size": 153.6}, "ωB97M(2) against ωB97M-V": {"on_each_member's_sign": {"agree": 13, "disagree": 0}, "on_each_pair's_order": {"agree": 52, "disagree": 0, "too_close_to_tell": 26}, "mean_difference": 1.25, "mean_absolute_difference_as_percent_of_the_mean_size": 0.7, "mean_absolute_difference_in_changes_between_members_as_percent_of_their_mean_size": 20.3}, "CCSD(T) against ωB97M-V": {"on_each_member's_sign": {"agree": 13, "disagree": 0}, "on_each_pair's_order": {"agree": 53, "disagree": 0, "too_close_to_tell": 25}, "mean_difference": 1.69, "mean_absolute_difference_as_percent_of_the_mean_size": 1.2, "mean_absolute_difference_in_changes_between_members_as_percent_of_their_mean_size": 34.7}}}]}